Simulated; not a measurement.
{"formula": "K2CaHgCl6", "space_group": "R3", "property": "effective masses", "method": {"name": "r²SCAN+rVV10 without spin–orbit coupling or phonons, as the bare bands' conductivity masses, averaged over each edge's carriers at 300 K", "program": "The DFT code and BoltzTraP2 26.3.1", "known_error": "In our tests against HSE06 with spin–orbit coupling, r²SCAN's mean masses were 8% off for the electrons of 12 semiconductors and 13% off for the holes of nine, which were mostly too light."}, "notes": ["A carrier's mass is the harmonic mean over directions.", "The distance to the next band is the least at one k-point, among the states within 0.1 eV of the edge.", "Spin–orbit coupling on its heavy atoms can change the masses markedly.", "Coordinates of k are in the reciprocal axes of the conventional cell.", "The remaining notes are on the crystal's structure and ground state.", "The gap of a halide in r²SCAN+rVV10 is typically 25 to 35% too narrow, by our tests."], "structure": {"cell": {"a": 7.408, "c": 17.776}, "sites": [["K", "3a", 0, 0, 0], ["K", "3a", 0, 0, 0.4955], ["Ca", "3a", 0, 0, 0.7291], ["Hg", "3a", 0, 0, 0.2299], ["Cl", "9b", 0.0817, 0.3391, 0.3056], ["Cl", "9b", 0.0847, 0.7398, 0.8066]], "relaxed_in": "r²SCAN+rVV10", "starting_structure": "a calculated one from the Alexandria database"}, "values": {"electron_mass_mₑ": 0.8, "electron_masses_by_direction_mₑ": {"in the ab plane": 0.86, "along c": 0.71}, "electron_density_of_states_mass_mₑ": 0.75, "effective_density_of_conduction_states_at_300_K_per_cm3": 1.6e+19, "conduction_bottom_at": "Γ", "distance_to_the_next_conduction_band_eV": 2.77, "hole_mass_mₑ": 2.3, "hole_masses_by_direction_mₑ": {"in the ab plane": 2.7, "along c": 1.8}, "hole_density_of_states_mass_mₑ": 5.4, "effective_density_of_valence_states_at_300_K_per_cm3": 3.2e+20, "valence_top_at": "zone-boundary point k = (0.5, 0, 0.5)", "distance_to_the_next_valence_band_eV": 0.06}, "ground_state": {"method": "r²SCAN+rVV10", "program": "dft", "energy_above_hull_meV_per_atom": 44, "magnetic_order": "none"}, "run_times": {"this_property": ["r²SCAN+rVV10 single point with band energies (10 atoms, 50 k-points, bands at 40 k-points): 24 s on 4 vCPUs (Intel Xeon).", "r²SCAN+rVV10 single point with band energies, 4 runs (10 atoms, 50 k-points): from 21 s (bands at 266 k-points) to 46 s (bands at 291 k-points) on 16 vCPUs, summing to 2.4 min.", "BoltzTraP2, band interpolation and Boltzmann transport (10 atoms, 4 bands, 557 irreducible k-points): 7 s on 4 vCPUs (AMD EPYC).", "Together these used 40 vCPU-minutes."]}}